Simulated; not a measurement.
{"formula": "CsKHI3", "space_group": "Cmcm", "property": "orbital make-up of the electronic states", "method": {"name": "r²SCAN+rVV10, with Löwdin's projections of the states", "program": "our DFT code", "known_error": "In our tests on 61 crystals, our DFT code and VASP agreed within 0.05 eV on a centre and 1 point on a share nine times in ten, but another choice of orbitals often changes a share by 10 to 60% of itself, and typically moves a centre by 0.1 eV, or by 0.3 for an early metal's d and 0.7 for a metal's p."}, "notes": ["Our DFT code projects the states on free atoms' orbitals, made orthogonal by Löwdin's method, and our own script averages over energy, so counts and shares are approximate.", "A shell's centre is the mean energy of the middle 80% of its filled states, over all its element's atoms, and its marks are the means around their 10% and 90% points. Its count includes its share of the bonds, so a formally empty shell has one too.", "Energies are from the valence-band top, and states are counted down to −12 eV, or −17 for Cs 5p, K 3p and I 5p. A shell may have gaps between its marks, so its centre is a mean and needn't be a level. Weight in a distant band can pull a mark far out, and the centre too.", "The shares of the highest filled and the lowest empty state are means over any states that are degenerate with them. Those within 0.3 eV can differ, since a flatter band nearby can outweigh that state.", "The rest of the states lies in shells that aren't named, such as most elements' outer s, or in no orbital, as between the atoms. At the lowest empty state it is so large that the named shells are a poor description. Most metals' empty p shells aren't projected on, so their neighbours' counts and shares take in part of that weight.", "The empty d shell of Cs isn't projected on, so the other atoms' shares take in part of that weight.", "These states are calculated without spin–orbit coupling, which would split Cs 5p and I 5p.", "The remaining notes are on the crystal's structure and ground state.", "The gap of a halide in r²SCAN+rVV10 is typically 25 to 35% too narrow, by our tests.", "With spin–orbit coupling a gap in r²SCAN+rVV10 is usually too narrow, so it needn't be nearer the real one than the gap without."], "structure": {"cell": {"a": 5.302, "b": 17.378, "c": 11.387}, "sites": [["Cs", "4c", 0, 0.257, 0.25], ["K", "4a", 0, 0, 0], ["H", "4c", 0, 0.627, 0.25], ["I", "4c", 0, 0.9031, 0.25], ["I", "8f", 0, 0.3695, 0.5812]], "relaxed_in": "r²SCAN+rVV10", "starting_structure": "a calculated one from the Alexandria database"}, "values": {"filled_shells": {"Cs 5p": {"electrons_per_atom": 6.0, "centre_eV": -7.28, "lower_mark_eV": -7.3, "upper_mark_eV": -7.2}, "K 3p": {"electrons_per_atom": 6.0, "centre_eV": -12.56, "lower_mark_eV": -12.6, "upper_mark_eV": -12.4}, "H 1s": {"electrons_per_atom": 0.7, "centre_eV": -4.68, "lower_mark_eV": -4.7, "upper_mark_eV": -4.6}, "I 5p": {"electrons_per_atom": 5.5, "centre_eV": -0.92, "lower_mark_eV": -2.6, "upper_mark_eV": -0.2}}, "shares_within_0.3_eV_of_the_valence_band_top_percent": {"I 5p": 97, "the rest": 3}, "shares_within_0.3_eV_of_the_conduction_band_bottom_percent": {"H 1s": 34, "I 5p": 27, "the rest": 39}, "shares_of_the_highest_filled_state_percent": {"I 5p": 98, "the rest": 2}, "shares_of_the_lowest_empty_state_percent": {"H 1s": 35, "I 5p": 23, "the rest": 42}}, "ground_state": {"method": "r²SCAN+rVV10", "program": "our DFT code", "energy_above_hull_meV_per_atom": 66, "magnetic_order": "none"}, "notes_on_the_results": {"notes": ["The highest energy at which Cs 5p holds most of the states is −7.21 eV, and the next band begins 2.45 eV above that. The highest energy at which K 3p holds most of the states is −12.46 eV, and the next band begins 0.25 eV above that."]}, "run_times": {"this_property": ["Our DFT code, r²SCAN+rVV10 single point with density of states (12 atoms, 75 k-points, 605-point k-mesh for the density of states): 46 s on 16 vCPUs (Intel Xeon)."]}}